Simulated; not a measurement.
{"formula": "Tl2OsBr4Cl2", "space_group": "C2/m", "property": "Bader charges", "method": {"name": "r²SCAN+rVV10, with Bader's analysis of the density", "program": "our DFT code", "known_error": "In our tests on over 100 crystals, our DFT code's and VASP's mean charges of an element differed by 0.01 e in the median, and by about 0.3 e at most, in perchlorates, where our DFT code's match a calculation with all the electrons."}, "notes": ["A Bader charge is not an oxidation state: in a salt it's usually smaller, and in an alloy it also counts how the atoms share the space.", "Our own script averages the atoms' charges, and gives any maximum of the density on a bond between two like atoms of a non-metal or metalloid to those atoms.", "The values leave out spin–orbit coupling.", "The remaining notes are on the crystal's structure and ground state.", "Without a U, the gap in r²SCAN+rVV10 of a compound with moments on an open d shell can be several times too narrow.", "The magnetic orders were compared without spin–orbit coupling, which is strong on Os, and can change which is lowest.", "r²SCAN+rVV10 can choose the wrong magnetic order, or give one to a crystal that really has none."], "structure": {"cell": {"a": 11.744, "b": 7.341, "c": 7.486, "beta": 128.86}, "sites": [["Tl", "4i", 0.249, 0, 0.7264], ["Os", "2a", 0, 0, 0], ["Br", "8j", 0.0225, 0.2401, 0.7864], ["Cl", "4i", 0.2495, 0, 0.2821]], "relaxed_in": "r²SCAN+rVV10", "starting_structure": "a calculated one from the Alexandria database"}, "values": {"mean_charges_e": {"Tl": 0.74, "Os": 1.27, "Br": -0.44, "Cl": -0.49}, "mean_basin_volumes_Å3": {"Tl": 29.8, "Os": 14.6, "Br": 31.0, "Cl": 26.6}}, "ground_state": {"method": "r²SCAN+rVV10", "program": "our DFT code", "energy_above_hull_meV_per_atom": 0, "magnetic_order": "antiferromagnetic"}, "run_times": {"this_property": ["Our DFT code, r²SCAN+rVV10 single point with Bader charges (18 atoms, 192 k-points, spin-polarised): 85 s on 16 vCPUs (Intel Xeon)."]}}